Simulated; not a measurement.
{"material": "amorphous Si₅₆Al₂₂B₂₂ oxynitride with 22% N", "nominal_atomic_percent": {"Al": 8.45, "B": 8.45, "N": 13.55, "O": 48.04, "Si": 21.51}, "how_its_cells_were_made": "The learned potential PET-MAD-S 1.6 cooled 6 melts of about 101 atoms (starting temperature 4100 to 4400 K) at 110 to 120 K/ps, with its pressure corrected to DFT's, to 45% of their starting temperature, and then to 300 K in a few ps. VASP, in r²SCAN+rVV10 without spin, then relaxed each glass's atoms and volume at 0 K. Springs kept the hot anions from pairing. So fast a quench leaves more disorder than a real glass has, and the composition may really crystallise or unmix.", "caution": "Some of these results are doubtful; see the notes after them.", "cell": "Number 3 of 6. One cell's values scatter about the glass's.", "atoms_in_the_cell": {"Al": 8, "B": 9, "N": 13, "O": 48, "Si": 21}, "structure": {"method": "A learned potential's quench, last relaxed in r²SCAN+rVV10 by our DFT code.", "cubic_cell_side_angstrom": 11.095, "positions_angstrom": {"Al": [[6.81, 6.55, 7.01], [2.37, 6.52, 9.43], [9.42, 6.18, 7.5], [8.02, 0.21, 2.11], [6.25, 0.06, 10.66], [6.59, 3.08, 3.59], [2.73, 4.22, 5.07], [4.48, 9.21, 4.08]], "B": [[3.31, 0.46, 5.12], [10.09, 10.78, 0.43], [1.78, 2.73, 2.97], [5.27, 4.2, 5.89], [6.12, 2.18, 1.56], [5.45, 10.88, 6.02], [9.57, 0.99, 6.29], [4.94, 1.98, 5.83], [9.0, 7.44, 5.09]], "N": [[5.52, 3.07, 5.07], [7.69, 5.68, 8.47], [7.91, 7.68, 1.57], [4.51, 10.8, 4.91], [1.04, 1.69, 2.95], [7.1, 9.99, 0.99], [1.36, 3.5, 6.09], [5.79, 1.05, 6.6], [3.48, 1.74, 5.77], [10.4, 0.01, 5.61], [2.56, 3.84, 3.19], [2.0, 10.98, 4.83], [4.01, 4.56, 6.42]], "O": [[8.43, 0.54, 6.9], [3.32, 5.16, 9.2], [10.07, 4.75, 6.91], [1.01, 9.52, 7.0], [6.98, 1.56, 2.59], [1.29, 8.47, 0.96], [1.32, 6.11, 2.14], [8.52, 10.68, 3.62], [5.86, 9.66, 6.57], [5.12, 9.91, 10.3], [9.59, 9.57, 11.02], [3.03, 2.78, 8.2], [7.85, 4.08, 4.16], [10.48, 4.13, 4.41], [9.93, 2.3, 6.3], [7.74, 7.97, 10.01], [6.05, 8.83, 3.47], [2.05, 7.31, 7.98], [9.2, 5.0, 2.2], [5.17, 7.98, 1.27], [1.31, 7.42, 5.51], [3.97, 8.1, 5.69], [6.46, 4.88, 6.46], [5.74, 3.38, 2.05], [8.29, 7.09, 6.29], [9.21, 6.43, 4.24], [3.05, 8.42, 3.47], [6.96, 0.51, 9.12], [3.64, 7.63, 10.32], [5.49, 7.35, 7.66], [2.52, 10.04, 10.43], [1.31, 0.97, 7.23], [3.78, 5.8, 1.35], [10.26, 7.03, 0.97], [8.32, 5.58, 11.02], [11.09, 10.15, 3.27], [5.87, 1.5, 0.44], [9.29, 0.61, 1.0], [7.62, 2.79, 7.85], [5.45, 3.9, 8.63], [2.28, 10.62, 2.02], [9.49, 8.66, 4.91], [1.15, 6.28, 10.59], [3.03, 5.96, 4.16], [10.57, 7.43, 7.58], [5.8, 6.15, 10.57], [3.76, 9.29, 8.18], [0.33, 10.95, 0.31]], "Si": [[2.7, 5.4, 2.54], [4.61, 6.8, 0.36], [3.89, 4.16, 8.13], [9.84, 10.15, 4.33], [1.31, 0.07, 3.25], [3.78, 9.29, 9.81], [7.33, 6.37, 10.05], [0.9, 7.92, 7.06], [1.6, 10.02, 0.67], [2.7, 7.49, 4.73], [0.91, 10.9, 6.16], [10.76, 3.64, 5.96], [4.72, 8.62, 7.09], [9.19, 4.85, 3.8], [0.76, 6.97, 0.86], [8.22, 8.83, 0.26], [8.9, 6.27, 1.28], [7.17, 1.19, 7.69], [6.51, 8.6, 1.96], [6.88, 4.17, 7.98], [2.23, 2.26, 6.88]]}}, "density": {"method": "The volume that VASP's r²SCAN+rVV10 gave after the learned potential's quench.", "known_error": "It was 4% from the measured density (root mean square) in 45 oxide glasses and dense films.", "g_per_cm3": 2.25}, "thermal_conductivity": {"method": "Calculated by the harmonic theory of Allen and Feldman, in r²SCAN+rVV10 without spin, by our plane-wave PAW DFT code. That relaxed the cell's atoms again at its volume, to 0.003 eV/Å, and found its force constants by perturbation theory, at 500 eV and Γ. They were interpolated to 4×4×4 wavevectors, with the long-ranged forces of the Born charges. A mode's diffusivity sums its couplings to the others by the heat flux, and we gave that sum's delta function a Gaussian's standard deviation of 1.7 meV, which is four spacings of the lower half of the modes. The modes have Bose–Einstein statistics, and the structure is frozen at every temperature. Anharmonicity, the long free paths of sound waves, any electrons' heat and a film's interfaces are left out.", "known_error": "It usually reads low, and it failed its check on films. For about 55 bulk oxide glasses at room temperature, it gave a median 0.8 of the measured value, and 0.65 to 1.1 for eight in ten. About a quarter of those were measured as diffusivities, which we multiplied by our own heat capacities. For 19 oxide and nitride films the median was 0.8 too, but that range was 0.5 to 1.6, and it predicted the changes between one laboratory's films no better than assuming none. In–Zn and In–Ga–Zn oxides read 0.45 to 0.75, and no oxide of Hf or Zr could be checked. Other temperatures are nearly unchecked, and the cold values can be much lower still, as Si₃N₄'s was at 100 K.", "at_300_k_w_per_m_k": 0.844, "along_x_y_and_z_at_300_k_w_per_m_k": [0.893, 0.9, 0.739], "by_temperature_w_per_m_k": {"100 K": 0.395, "150 K": 0.564, "200 K": 0.686, "250 K": 0.776, "300 K": 0.844, "400 K": 0.938, "500 K": 0.998, "600 K": 1.04}}, "dielectric_response": {"method": "Perturbation theory in r²SCAN+rVV10 by our DFT code, on a shifted 2×2×2 mesh, with the ions' part from the harmonic modes at Γ. One soft mode can dominate that part in a cell.", "known_error": "These weren't themselves checked against measurements. In 356 oxide cells both constants were a median 2% above those of a method in VASP, whose static constant erred by about 25% against measured oxides. That one was 1.6 to 1.8 times too high for five of nine films with much La or Zr, and only 0.4 to 0.6 of the four highest measured constants, those of Nb₂O₅, SrTa₂O₆, LaLuO₃ and a bismuth borate.", "electronic_dielectric_constant": 2.43, "static_dielectric_constant": 4.7, "mean_born_charges_e": {"Al": 2.64, "B": 1.94, "N": -1.93, "O": -1.67, "Si": 3.19}}, "notes_on_the_results": {"caution": ["In this cell, as last relaxed in r²SCAN+rVV10 by our DFT code, boron has only two neighbours within 2 Å at 1 of 9 sites. The learned potential's fast quench often leaves such atoms, which a real glass needn't have. In r²SCAN+rVV10, cells with them typically have a harmonic mode at 1,800 to 2,100 cm⁻¹, which cells without them lack."]}, "run_times": ["r²SCAN+rVV10 relaxation, perturbation theory with a field and Allen–Feldman sums in our DFT code (99 atoms): 403 s on 16 vCPUs (AMD EPYC)."]}